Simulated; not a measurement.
{"formula": "NH4NaLi2(SO4)2", "space_group": "C2", "property": "electric field gradients and quadrupole couplings", "method": {"name": "r²SCAN", "program": "dft", "known_error": "In our tests on 74 crystals, 83 quadrupole couplings of various elements lay typically 10% from the measured ones, and within 25% four times in five, though small ones can be far off."}, "notes": ["The gradients are for atoms at rest. Vzz is the tensor's principal value of largest size. A coupling is the size of eQVzz/h, for the isotope's tabulated quadrupole moment Q (Stone, IAEA, INDC(NDS)-0833, 2021). A site's number counts its element's sites in the structure's order.", "Our tests had no ²H, and no ¹⁴N in a molecule. Where water or a CH₃, NH₃ or NH₄ group turns, a measured coupling is an average, and can be far smaller.", "The remaining notes are on the crystal's structure and ground state.", "The gap in r²SCAN is typically 20 to 30% too narrow, by our tests."], "caution": "Some of these results are doubtful; see the notes after them.", "structure": {"cell": {"a": 27.674, "b": 4.963, "c": 8.232, "beta": 91.26}, "sites": [["Na", "2a", 0, 0, 0], ["Na", "4c", 0.1281, 0.9951, 0.1539], ["Li", "4c", 0.064, 0.4637, 0.847], ["Li", "4c", 0.1194, 0.4604, 0.5213], ["Li", "4c", 0.1898, 0.95, 0.4959], ["N", "2b", 0, 0.027, 0.5], ["N", "4c", 0.2128, 0.4718, 0.8457], ["H", "4c", 0.0146, 0.9125, 0.5923], ["H", "4c", 0.0266, 0.1468, 0.4519], ["H", "4c", 0.1883, 0.6265, 0.8285], ["H", "4c", 0.2087, 0.3246, 0.7599], ["H", "4c", 0.2071, 0.3931, 0.9602], ["H", "4c", 0.2471, 0.5502, 0.8391], ["S", "4c", 0.0509, 0.4672, 0.2033], ["S", "4c", 0.1127, 0.9579, 0.7461], ["S", "4c", 0.2072, 0.4568, 0.3123], ["O", "4c", 0.0006, 0.3672, 0.1949], ["O", "4c", 0.0524, 0.7635, 0.1925], ["O", "4c", 0.065, 0.841, 0.7832], ["O", "4c", 0.0731, 0.3727, 0.359], ["O", "4c", 0.0779, 0.3476, 0.0667], ["O", "4c", 0.1074, 0.2518, 0.7159], ["O", "4c", 0.1312, 0.8292, 0.5961], ["O", "4c", 0.1473, 0.9106, 0.8817], ["O", "4c", 0.1813, 0.327, 0.4482], ["O", "4c", 0.1897, 0.7374, 0.2942], ["O", "4c", 0.1972, 0.3002, 0.1619], ["O", "4c", 0.2404, 0.956, 0.6531]], "relaxed_in": "r²SCAN", "starting_structure": "a measured one from the Crystallography Open Database"}, "values": {"sites": {"Na1": {"Vzz_1e21_V_per_m2": -0.77, "asymmetry": 0.76, "Vzz_axis": "at 34° to its shortest bond (to O)", "isotope": "23Na", "quadrupole_coupling_size_MHz": 1.94, "highest_NQR_line_MHz": 1.06}, "Na2": {"Vzz_1e21_V_per_m2": 0.84, "asymmetry": 0.55, "Vzz_axis": "at 81° to its shortest bond (to O)", "isotope": "23Na", "quadrupole_coupling_size_MHz": 2.12, "highest_NQR_line_MHz": 1.11}, "Li1": {"Vzz_1e21_V_per_m2": -0.079, "asymmetry": 0.49, "isotope": "7Li", "quadrupole_coupling_size_MHz": 0.077, "highest_NQR_line_MHz": 0.04}, "Li2": {"Vzz_1e21_V_per_m2": -0.074, "asymmetry": 0.45, "isotope": "7Li", "quadrupole_coupling_size_MHz": 0.072, "highest_NQR_line_MHz": 0.037}, "Li3": {"Vzz_1e21_V_per_m2": -0.062, "asymmetry": 0.18, "isotope": "7Li", "quadrupole_coupling_size_MHz": 0.06, "highest_NQR_line_MHz": 0.03}, "N1": {"Vzz_1e21_V_per_m2": 0.58, "asymmetry": 0.93, "isotope": "14N", "quadrupole_coupling_size_MHz": 0.285, "highest_NQR_line_MHz": 0.28}, "N2": {"Vzz_1e21_V_per_m2": 0.78, "asymmetry": 0.99, "isotope": "14N", "quadrupole_coupling_size_MHz": 0.386, "highest_NQR_line_MHz": 0.385}, "H1": {"Vzz_1e21_V_per_m2": 3.09, "asymmetry": 0.01, "isotope": "2H", "quadrupole_coupling_size_MHz": 0.213, "highest_NQR_line_MHz": 0.16}, "H2": {"Vzz_1e21_V_per_m2": 2.73, "asymmetry": 0.01, "isotope": "2H", "quadrupole_coupling_size_MHz": 0.188, "highest_NQR_line_MHz": 0.142}, "H3": {"Vzz_1e21_V_per_m2": 2.77, "asymmetry": 0.02, "isotope": "2H", "quadrupole_coupling_size_MHz": 0.191, "highest_NQR_line_MHz": 0.145}, "H4": {"Vzz_1e21_V_per_m2": 3.22, "asymmetry": 0.01, "isotope": "2H", "quadrupole_coupling_size_MHz": 0.223, "highest_NQR_line_MHz": 0.168}, "H5": {"Vzz_1e21_V_per_m2": 2.57, "asymmetry": 0.01, "isotope": "2H", "quadrupole_coupling_size_MHz": 0.177, "highest_NQR_line_MHz": 0.133}, "H6": {"Vzz_1e21_V_per_m2": 2.92, "asymmetry": 0.02, "isotope": "2H", "quadrupole_coupling_size_MHz": 0.201, "highest_NQR_line_MHz": 0.152}, "S1": {"Vzz_1e21_V_per_m2": -0.67, "asymmetry": 0.41, "isotope": "33S", "quadrupole_coupling_size_MHz": 1.13, "highest_NQR_line_MHz": 0.58}, "S2": {"Vzz_1e21_V_per_m2": -0.98, "asymmetry": 0.9, "isotope": "33S", "quadrupole_coupling_size_MHz": 1.65, "highest_NQR_line_MHz": 0.931}, "S3": {"Vzz_1e21_V_per_m2": 0.61, "asymmetry": 0.26, "isotope": "33S", "quadrupole_coupling_size_MHz": 1.03, "highest_NQR_line_MHz": 0.52}, "O1": {"Vzz_1e21_V_per_m2": 13.5, "asymmetry": 0.01, "isotope": "17O", "quadrupole_coupling_size_MHz": 8.35, "highest_NQR_line_MHz": 2.51}, "O2": {"Vzz_1e21_V_per_m2": 13.2, "asymmetry": 0.08, "isotope": "17O", "quadrupole_coupling_size_MHz": 8.15, "highest_NQR_line_MHz": 2.44}, "O3": {"Vzz_1e21_V_per_m2": 13.4, "asymmetry": 0.03, "isotope": "17O", "quadrupole_coupling_size_MHz": 8.28, "highest_NQR_line_MHz": 2.48}, "O4": {"Vzz_1e21_V_per_m2": 13.5, "asymmetry": 0.05, "isotope": "17O", "quadrupole_coupling_size_MHz": 8.33, "highest_NQR_line_MHz": 2.5}, "O5": {"Vzz_1e21_V_per_m2": 13.5, "asymmetry": 0.05, "isotope": "17O", "quadrupole_coupling_size_MHz": 8.36, "highest_NQR_line_MHz": 2.51}, "O6": {"Vzz_1e21_V_per_m2": 13.8, "asymmetry": 0.07, "isotope": "17O", "quadrupole_coupling_size_MHz": 8.57, "highest_NQR_line_MHz": 2.57}, "O7": {"Vzz_1e21_V_per_m2": 13.7, "asymmetry": 0.08, "isotope": "17O", "quadrupole_coupling_size_MHz": 8.5, "highest_NQR_line_MHz": 2.55}, "O8": {"Vzz_1e21_V_per_m2": 13.2, "asymmetry": 0.08, "isotope": "17O", "quadrupole_coupling_size_MHz": 8.19, "highest_NQR_line_MHz": 2.45}, "O9": {"Vzz_1e21_V_per_m2": 13.6, "asymmetry": 0.06, "isotope": "17O", "quadrupole_coupling_size_MHz": 8.43, "highest_NQR_line_MHz": 2.53}, "O10": {"Vzz_1e21_V_per_m2": 13.4, "asymmetry": 0.08, "isotope": "17O", "quadrupole_coupling_size_MHz": 8.32, "highest_NQR_line_MHz": 2.49}, "O11": {"Vzz_1e21_V_per_m2": 13.5, "asymmetry": 0.04, "isotope": "17O", "quadrupole_coupling_size_MHz": 8.36, "highest_NQR_line_MHz": 2.51}, "O12": {"Vzz_1e21_V_per_m2": 13.4, "asymmetry": 0.09, "isotope": "17O", "quadrupole_coupling_size_MHz": 8.28, "highest_NQR_line_MHz": 2.48}}}, "ground_state": {"method": "r²SCAN", "program": "dft", "energy_above_hull_meV_per_atom": 0, "magnetic_order": "none"}, "notes_on_the_results": {"notes": ["Where the asymmetry is near 1, Vzz's sign and axis say little."]}, "run_times": {"this_property": ["r²SCAN single point with electric field gradients (54 atoms, 80 k-points): 25 s on 16 vCPUs (AMD EPYC)."]}}